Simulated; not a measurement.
{"formula": "Ca3PtGa3Si2", "space_group": "P-62m", "property": "orbital make-up of the electronic states", "method": {"name": "r²SCAN, with Löwdin's projections of the states", "program": "our DFT code", "known_error": "In our tests on 61 crystals, our DFT code and VASP agreed within 0.05 eV on a centre and 1 point on a share nine times in ten, but another choice of orbitals often changes a share by 10 to 60% of itself, and typically moves a centre by 0.1 eV, or by 0.3 for an early metal's d and 0.7 for a metal's p."}, "notes": ["Our DFT code projects the states on free atoms' orbitals, made orthogonal by Löwdin's method, and our own script averages over energy, so counts and shares are approximate.", "A shell's centre is the mean energy of the middle 80% of its filled states, over all its element's atoms, and its marks are the means around their 10% and 90% points. Its count includes its share of the bonds, so a formally empty shell has one too.", "Energies are from the Fermi level, and states are counted down to −12 eV, or −17 for Ga 4s, Ga 4p and Si 3p. A shell may have gaps between its marks, so its centre is a mean and needn't be a level. Weight in a distant band can pull a mark far out, and the centre too.", "Densities of states are of both spins, and are converged to about 5%, except beside narrow peaks and in dips. Those at the Fermi level are averaged over about 0.1 eV, so beside a steep edge they take in its tail.", "The rest of the states lies in shells that aren't named, such as most elements' outer s, or in no orbital, as between the atoms. Most metals' empty p shells aren't projected on, so their neighbours' counts and shares take in part of that weight.", "The empty d shell of Ca is projected on for the shares, and not for the counts.", "The d shell of Ca is wide enough to take in part of the neighbours' states, so its weight at the Fermi level can be too high.", "These states are calculated without spin–orbit coupling, which would split Pt 5d."], "structure": {"cell": {"a": 6.875, "c": 4.336}, "sites": [["Ca", "3f", 0.424, 0, 0], ["Pt", "1a", 0, 0, 0], ["Ga", "3g", 0.7619, 0, 0.5], ["Si", "2d", "1/3", "2/3", 0.5]], "relaxed_in": "r²SCAN", "starting_structure": "a calculated one from the Alexandria database"}, "values": {"filled_shells": {"Pt 5d": {"electrons_per_atom": 9.1, "centre_eV": -3.23, "lower_mark_eV": -4.5, "upper_mark_eV": -2.1}, "Ga 4s": {"electrons_per_atom": 1.2, "centre_eV": -6.42, "lower_mark_eV": -9.3, "upper_mark_eV": -1.9}, "Ga 4p": {"electrons_per_atom": 2.4, "centre_eV": -3.11, "lower_mark_eV": -7.7, "upper_mark_eV": -0.4}, "Si 3p": {"electrons_per_atom": 3.5, "centre_eV": -2.03, "lower_mark_eV": -5.4, "upper_mark_eV": -0.6}}, "states_at_the_fermi_level_per_eV_per_atom": 0.28, "mean_states_per_eV_per_atom_in_ranges_from_the_fermi_level": {"−1.5 to 0 eV": 0.5, "−0.3 to 0 eV": 0.52, "0 to 0.3 eV": 0.19, "0 to 1.5 eV": 0.23}, "shares_at_the_fermi_level_percent": {"Ga 4p": 32, "Si 3p": 25, "Ca 3d": 25, "Ga 4s": 6, "Pt 5d": 4, "the rest": 7}, "states_at_the_fermi_level_per_eV_per_atom_of_its_element": {"Ca 3d": 0.21, "Pt 5d": 0.11, "Ga 4s": 0.049, "Ga 4p": 0.27, "Si 3p": 0.32}}, "ground_state": {"method": "r²SCAN", "program": "our DFT code", "energy_above_hull_meV_per_atom": 90, "magnetic_order": "none"}, "notes_on_the_results": {"notes": ["Within 1.5 eV of the Fermi level the density of states, per eV and atom and averaged over about 0.1 eV, is highest (0.64) at −0.25 eV. Within 1.5 eV of the Fermi level it is lowest (0.076) at +0.65 eV."]}, "run_times": {"this_property": ["Our DFT code, r²SCAN single point with density of states, 2 runs (9 atoms, 288 k-points, 1,815-point k-mesh for the density of states): 84 to 85 s each on 4 vCPUs (Intel Xeon).", "Of these, the runs added for the analysis of the shells (methods run: r²SCAN) used 5.6 vCPU-minutes.", "Of these, the runs added for the analysis of the Fermi level (methods run: r²SCAN) used 5.7 vCPU-minutes.", "A calculation may also rest on runs that weren't added for it."]}}